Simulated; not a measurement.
{"formula": "Rb2Ga2O(BO3)2", "space_group": "P2_1/c", "property": "electric field gradients and quadrupole couplings", "method": {"name": "r²SCAN", "program": "dft", "known_error": "In our tests on 74 crystals, 83 quadrupole couplings of various elements lay typically 10% from the measured ones, and within 25% four times in five, though small ones can be far off."}, "notes": ["The gradients are for atoms at rest. Vzz is the tensor's principal value of largest size. A coupling is the size of eQVzz/h, for the isotope's tabulated quadrupole moment Q (Stone, IAEA, INDC(NDS)-0833, 2021). A site's number counts its element's sites in the structure's order.", "The remaining notes are on the crystal's structure and ground state.", "The gap in r²SCAN is typically 20 to 30% too narrow, by our tests."], "caution": "Some of these results are doubtful; see the notes after them.", "structure": {"cell": {"a": 8.743, "b": 7.805, "c": 11.949, "beta": 104.01}, "sites": [["Rb", "4e", 0.0316, 0.1262, 0.1261], ["Rb", "4e", 0.4414, 0.6213, 0.8472], ["Ga", "4e", 0.186, 0.5659, 0.1339], ["Ga", "4e", 0.3464, 0.1206, 0.8875], ["B", "4e", 0.1545, 0.0937, 0.4131], ["B", "4e", 0.3137, 0.6322, 0.5615], ["O", "4e", 0.0178, 0.0041, 0.3674], ["O", "4e", 0.1878, 0.7053, 0.5947], ["O", "4e", 0.2116, 0.1994, 0.3408], ["O", "4e", 0.2422, 0.0705, 0.5239], ["O", "4e", 0.2881, 0.027, 0.0122], ["O", "4e", 0.3247, 0.5352, 0.2722], ["O", "4e", 0.4549, 0.7177, 0.58]], "relaxed_in": "r²SCAN", "starting_structure": "a measured one from the Crystallography Open Database"}, "values": {"sites": {"Rb1": {"Vzz_1e21_V_per_m2": -4.56, "asymmetry": 0.76, "isotope": "87Rb", "quadrupole_coupling_size_MHz": 14.7, "highest_NQR_line_MHz": 8.03}, "Rb2": {"Vzz_1e21_V_per_m2": -3.67, "asymmetry": 0.55, "isotope": "87Rb", "quadrupole_coupling_size_MHz": 11.9, "highest_NQR_line_MHz": 6.21}, "Ga1": {"Vzz_1e21_V_per_m2": -3.5, "asymmetry": 0.52, "Vzz_axis": "at 14° to its shortest bond (to O)", "isotope": "69Ga", "quadrupole_coupling_size_MHz": 14.5, "highest_NQR_line_MHz": 7.55}, "Ga2": {"Vzz_1e21_V_per_m2": -2.5, "asymmetry": 0.27, "Vzz_axis": "towards a neighbouring O", "isotope": "69Ga", "quadrupole_coupling_size_MHz": 10.3, "highest_NQR_line_MHz": 5.22}, "B1": {"Vzz_1e21_V_per_m2": 2.67, "asymmetry": 0.02, "isotope": "11B", "quadrupole_coupling_size_MHz": 2.62, "highest_NQR_line_MHz": 1.31}, "B2": {"Vzz_1e21_V_per_m2": 2.61, "asymmetry": 0.02, "isotope": "11B", "quadrupole_coupling_size_MHz": 2.56, "highest_NQR_line_MHz": 1.28}, "O1": {"Vzz_1e21_V_per_m2": -9.32, "asymmetry": 0.87, "isotope": "17O", "quadrupole_coupling_size_MHz": 5.77, "highest_NQR_line_MHz": 1.56}, "O2": {"Vzz_1e21_V_per_m2": 7.1, "asymmetry": 0.5, "isotope": "17O", "quadrupole_coupling_size_MHz": 4.4, "highest_NQR_line_MHz": 1.26}, "O3": {"Vzz_1e21_V_per_m2": 7.46, "asymmetry": 0.7, "isotope": "17O", "quadrupole_coupling_size_MHz": 4.62, "highest_NQR_line_MHz": 1.28}, "O4": {"Vzz_1e21_V_per_m2": 7.31, "asymmetry": 0.36, "isotope": "17O", "quadrupole_coupling_size_MHz": 4.53, "highest_NQR_line_MHz": 1.33}, "O5": {"Vzz_1e21_V_per_m2": 8.01, "asymmetry": 0.69, "isotope": "17O", "quadrupole_coupling_size_MHz": 4.96, "highest_NQR_line_MHz": 1.38}, "O6": {"Vzz_1e21_V_per_m2": 9.04, "asymmetry": 0.35, "isotope": "17O", "quadrupole_coupling_size_MHz": 5.59, "highest_NQR_line_MHz": 1.64}, "O7": {"Vzz_1e21_V_per_m2": 7.55, "asymmetry": 0.64, "isotope": "17O", "quadrupole_coupling_size_MHz": 4.67, "highest_NQR_line_MHz": 1.31}}}, "ground_state": {"method": "r²SCAN", "program": "dft", "energy_above_hull_meV_per_atom": 0, "magnetic_order": "none"}, "notes_on_the_results": {"notes": ["By Löwdin's projections, Ga1's p orbital along the axis of Vzz holds 0.42 electrons, and the two across it 0.42 each on average; Ga2's p orbital along the axis of Vzz holds 0.42 electrons, and the two across it 0.42 each on average. These counts move charge from anions to cations, so they compare only between sites with like neighbours, and to about 0.03 electron. In our tests an imbalance of under 0.2 electron followed the gradient poorly.", "Where the asymmetry is near 1, Vzz's sign and axis say little."]}, "run_times": {"this_property": ["r²SCAN single point with electric field gradients (52 atoms, 60 k-points): 15 s on 16 vCPUs (AMD EPYC).", "r²SCAN single point (52 atoms, 60 k-points): 47 s on 16 vCPUs (AMD EPYC).", "Together these used 17 vCPU-minutes."]}}